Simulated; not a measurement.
{"formula": "Sc2Zn16Ga", "space_group": "R3m", "property": "electric field gradients and quadrupole couplings", "method": {"name": "r²SCAN", "program": "dft", "known_error": "In our tests on 74 crystals, 83 quadrupole couplings of various elements lay typically 10% from the measured ones, and within 25% four times in five, though small ones can be far off."}, "notes": ["The gradients are for atoms at rest. Vzz is the tensor's principal value of largest size. A coupling is the size of eQVzz/h, for the isotope's tabulated quadrupole moment Q (Stone, IAEA, INDC(NDS)-0833, 2021). A site's number counts its element's sites in the structure's order."], "caution": "Some of these results are doubtful; see the notes after them.", "values": {"sites": {"Sc1": {"Vzz_1e21_V_per_m2": 0.33, "asymmetry": 0.0, "isotope": "45Sc", "quadrupole_coupling_size_MHz": 1.74, "highest_NQR_line_MHz": 0.374}, "Sc2": {"Vzz_1e21_V_per_m2": 0.47, "asymmetry": 0.0, "isotope": "45Sc", "quadrupole_coupling_size_MHz": 2.5, "highest_NQR_line_MHz": 0.536}, "Zn1": {"Vzz_1e21_V_per_m2": -3.25, "asymmetry": 0.0, "isotope": "67Zn", "quadrupole_coupling_size_MHz": 9.59, "highest_NQR_line_MHz": 2.88}, "Zn2": {"Vzz_1e21_V_per_m2": 1.31, "asymmetry": 0.78, "isotope": "67Zn", "quadrupole_coupling_size_MHz": 3.87, "highest_NQR_line_MHz": 1.06}, "Zn3": {"Vzz_1e21_V_per_m2": -1.37, "asymmetry": 0.99, "isotope": "67Zn", "quadrupole_coupling_size_MHz": 4.05, "highest_NQR_line_MHz": 1.07}, "Zn4": {"Vzz_1e21_V_per_m2": -1.65, "asymmetry": 0.64, "isotope": "67Zn", "quadrupole_coupling_size_MHz": 4.86, "highest_NQR_line_MHz": 1.37}, "Zn5": {"Vzz_1e21_V_per_m2": 3.52, "asymmetry": 0.63, "isotope": "67Zn", "quadrupole_coupling_size_MHz": 10.4, "highest_NQR_line_MHz": 2.92}, "Ga": {"Vzz_1e21_V_per_m2": -6.88, "asymmetry": 0.0, "Vzz_axis": "along c (towards a neighbouring Zn)", "isotope": "69Ga", "quadrupole_coupling_size_MHz": 28.5, "highest_NQR_line_MHz": 14.2}}}, "structure": {"cell": {"a": 8.777, "c": 12.814}, "sites": [["Sc", "3a", 0, 0, 0], ["Sc", "3a", 0, 0, 0.3373], ["Zn", "3a", 0, 0, 0.5708], ["Zn", "9b", 0.1623, 0.8377, 0.1559], ["Zn", "9b", 0.1644, 0.8356, 0.5017], ["Zn", "9b", 0.174, 0.826, 0.8476], ["Zn", "18c", 0, 0.3074, 0.6682], ["Ga", "3a", 0, 0, 0.7706]], "relaxed_in": "r²SCAN", "starting_structure": "a calculated one from the Alexandria database"}, "ground_state": {"method": "r²SCAN", "program": "dft", "energy_above_hull_meV_per_atom": 7, "magnetic_order": "none"}, "notes_on_the_results": {"notes": ["By Löwdin's projections, Ga's p orbital along the axis of Vzz holds 1.25 electrons, and the two across it 1.16 each on average. These counts move charge from anions to cations, so they compare only between sites with like neighbours, and to about 0.03 electron. In our tests an imbalance of under 0.2 electron followed the gradient poorly.", "At Sc1, Sc2, Zn1, Zn2, Zn3, Zn4 and Zn5, a coarser mesh of k-points may change the gradient by up to a quarter, or by 0.04 × 10²¹ V/m² where it is small.", "Where the asymmetry is near 1, Vzz's sign and axis say little."]}, "run_times": {"this_property": ["r²SCAN single point with electric field gradients, 2 runs (19 atoms): 27 s (400 k-points) and 49 s (704 k-points) on 16 vCPUs (AMD EPYC).", "r²SCAN single point (19 atoms, 400 k-points): 37 s on 16 vCPUs (AMD EPYC).", "Together these used 30 vCPU-minutes."]}}